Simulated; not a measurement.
{"formula": "ScZrCoRu", "space_group": "F-43m", "property": "optical response and colour of a metal", "method": {"name": "r²SCAN", "program": "dft", "known_error": "In our tests on 21 metals, its reflectance near 633 nm missed the measured one by 4 percentage points in the median, but by 19 to 28 in copper, TiN and AuAl₂, and in an earlier test by 38 in VN."}, "notes": ["The spectrum is that of independent particles, without local fields or spin–orbit coupling. The free electrons' damping isn't calculated, but taken as 0.1 eV. The transitions between bands are smeared by 0.1 eV, and their lifetimes, which would smooth peaks and dips, are left out.", "A reflectance is a flat surface's at normal incidence, and the colour is that of its mirror reflection in daylight. They and ε are means over polarisations. The film is free-standing and has that mean ε, and the sunlight is AM1.5G. The sphere is far smaller than the wavelength, and a value for a range is a mean over photon energy. The dip is the lowest clear local minimum from 390 to 750 nm, and its place is only rough.", "These are the figures of the magnetic order that is given, and can change much with that order. The plasma energy and colour can be far off if the moments are false. Its magnetic order, with its orbitals, has less symmetry than the structure, and so adds to any difference between polarisations. Domains, or warmth, would average that part out.", "The lowest plasmon is taken as the first energy at which ε₁ rises through zero with an ε₂ under 2, or under 5 if that zero is sharp. The strongest peak of energy loss can lie far higher. Over 8 eV ε₁ often grazes zero, so the plasmon can be many eV wide, and another zero could have counted. Its energy hasn't been tested against measurement.", "The remaining notes are on the crystal's structure and ground state.", "r²SCAN puts the magnetic metals Cr, Fe and Co too low in energy beside many of their compounds, so one that has been made can seem unstable, most of all where that element is among its competing phases.", "r²SCAN can give a metal moments that are too large, or that the real one lacks, and can choose the wrong order."], "values": {"unscreened_plasma_energy_of_free_electrons_eV": 4.16, "lowest_plasmon_eV": 13.21, "interband_onset_eV": null, "reflectance_percent": {"450 nm": 49, "550 nm": 53, "633 nm": 50, "650 nm": 50}, "permittivity_at_633_nm": {"ε1": 9.7, "ε2": 21}, "dip_in_reflectance": {"wavelength_nm": 450, "reflectance_percent": 49}, "interband_ε2": {"0.5 eV": 20, "0.75 eV": 35, "1 eV": 25, "1.25 eV": 22, "1.5 eV": 22, "2 eV": 21, "3 eV": 20, "5 eV": 14}, "colour_CIELAB": {"L*": 77, "a*": -1, "b*": 2, "C*": 3}, "sunlight_absorbed_by_an_opaque_piece_percent": 47, "daylight_through_a_10_nm_film_percent": 20, "absorption_of_a_small_sphere_in_water_um2_per_um3": {"400 to 700 nm": 11, "700 to 1350 nm": 5.1}, "mean_interband_ε2_from_800_to_2500_nm": 26}, "structure": {"cell": {"a": 6.407}, "sites": [["Sc", "4a", 0, 0, 0], ["Zr", "4b", 0.5, 0.5, 0.5], ["Co", "4c", 0.25, 0.25, 0.25], ["Ru", "4d", 0.75, 0.75, 0.75]], "relaxed_in": "r²SCAN", "starting_structure": "a calculated one from the Alexandria database"}, "ground_state": {"method": "r²SCAN", "program": "dft", "energy_above_hull_meV_per_atom": 11, "magnetic_order": "antiferromagnetic"}, "notes_on_the_results": {"notes": ["The mean ε₁ first rises through zero at 0.65 eV, but with an ε₂ of 35 that is too damped to count as a plasmon. The lowest zero that is sharp, or has little loss, is the plasmon at 13.21 eV.", "Up to 8 eV, the mean ε₂ of the transitions between bands has a local peak of 35 at 0.8 eV. It is already over 1 at 0.3 eV, the lowest energy that is looked at, so no onset is given. A clear window, in which it stays under 1 just above the plasmon, is looked for only where the plasmon lies under 5 eV.", "The absorption of a small sphere of it in water has no strong, clear peak between 0.5 and 5 eV, but rises to 39 μm² per μm³ by 5 eV. The sphere's plasmon needs ε₁ near −3.5 and a small ε₂.", "From 3.83 eV to 3.94 eV, ε₁ is negative for one polarisation and positive for another. But to count as hyperbolic it has to be larger in size than ε₂ in both, and no such range is 0.05 eV wide. Within that stretch it comes nearest at 3.88 eV, where ε is −0.63 + 17i along c and 0.66 + 18i along b."]}, "run_times": {"this_property": ["r²SCAN single point with independent-particle optics (8 atoms, 640 k-points, 320-point k-mesh for the optics, 137 bands, k·p interpolation between the k-points, spin-polarised): 5.5 min on 4 vCPUs (Intel Xeon)."]}}